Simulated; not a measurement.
{"formula": "Y3IrS2", "space_group": "I4/mmm", "property": "plasma frequency and Fermi velocity", "method": {"name": "r²SCAN", "program": "The DFT code and BoltzTraP2 26.3.1", "known_error": "In our tests on 28 metals, its plasma frequencies missed the measured ones by 13% in the median and were mostly too high, most of all in the magnets Fe and FeSn, at 1.7 and 2.6 times the measured."}, "notes": ["BoltzTraP2 interpolated the bands from 351 irreducible k-points. The sums over the Fermi surface are at 300 K, without spin–orbit coupling. The plasma frequency is Drude's, unscreened. All electrons are taken to have one mean free path λ, which isn't calculated. Correlations that make electrons heavier are left out."], "structure": {"cell": {"a": 3.978, "c": 16.925}, "sites": [["Y", "2a", 0, 0, 0], ["Y", "4e", 0, 0, 0.3411], ["Ir", "2b", 0, 0, 0.5], ["S", "4e", 0, 0, 0.1743]], "relaxed_in": "r²SCAN", "starting_structure": "a calculated one from the Alexandria database"}, "values": {"plasma_frequency_eV": 4.1, "rms_fermi_velocity_1e5_m_per_s": 4.76, "resistivity_times_mean_free_path_1e-16_ohm_m2": 15.4, "lowest_plasma_frequency_eV": 2.94, "highest_plasma_frequency_eV": 4.57, "resistivity_times_mean_free_path_along_best_axis_1e-16_ohm_m2": 12.7, "resistivity_times_mean_free_path_along_worst_axis_1e-16_ohm_m2": 26.4}, "ground_state": {"method": "r²SCAN", "program": "dft", "energy_above_hull_meV_per_atom": 55, "magnetic_order": "none"}, "notes_on_the_results": {"notes": ["The plasma frequency is 4.57 eV in the ab plane and 2.94 along c, with a root mean square of 4.10. On their own k-mesh, these sums have 0.63 states per eV and atom at the Fermi level.", "The resistivity times λ is 12.7 × 10⁻¹⁶ Ω m² in the ab plane and 26.4 along c, with a harmonic mean of 15.4."]}, "run_times": {"this_property": ["r²SCAN single point with band energies, 2 runs (6 atoms, 400 k-points): 7 s (bands at 60 k-points) and 10 s (bands at 157 k-points) on 4 vCPUs (AMD EPYC).", "r²SCAN single point with band energies, 3 runs (6 atoms, 400 k-points): from 6 s (bands at 351 k-points) to 38 s (bands at 320 k-points) on 16 vCPUs, summing to 50 s.", "BoltzTraP2, band interpolation and Boltzmann transport, 3 runs (6 atoms, 3 bands): from 6 s (60 irreducible k-points) to 9 s (351 irreducible k-points) on 4 vCPUs (AMD EPYC), summing to 24 s.", "Together these used 16 vCPU-minutes."]}}